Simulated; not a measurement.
{"formula": "InAsSe3", "space_group": "C2/m", "property": "point defect", "of": {"defect": "Mg on In's site"}, "method": {"name": "DD-RSH-CAM supercell at one k-point, with the atoms held where r²SCAN+rVV10 left them after a search in PBEsol, and corrected for its size", "program": "VASP 6.6.1, with our DFT code for the band gap and the permittivities, and pydefect 0.10.1 for the correction", "known_error": "Four deep acceptors' levels were 0.4 to 1.2 eV deeper than measured."}, "notes": ["Charges from +1 to −1 were calculated, in a supercell of 50 atoms whose images lie 10.6 Å apart. There, at one mean-value k-point, away from Γ, VASP relaxed eleven defect structures with PBEsol, and then, with r²SCAN+rVV10, the best at each charge that the defect held. A relaxation stops, often at its first step in the second functional, once it is predicted to gain under 4 meV more in the first or 8 meV in the second, and that gain is counted. One that runs out of steps may have up to 50 meV left. The size correction (after Kumagai and Oba) uses a static permittivity of 5.8 to 12.4 by axis, from our DFT code's perturbation theory with r²SCAN. That functional gives this crystal a direct gap of only 0.45 eV, so the permittivity is a rough one, from a coarse k-mesh that avoids the points of high symmetry.", "Only the nearest neighbours are listed, so longer bonds may be left out."], "caution": "Some of these results are doubtful; see the notes after them.", "values": {"host_band_gap_eV": 1.2, "stable_charges": [0, -1], "further_charges_may_be_stable": true, "transition_levels": [{"charges": "0/-1", "above_valence_band_eV": 0.38, "below_conduction_band_eV": 0.83}]}, "structure": {"cell": {"a": 16.908, "b": 3.679, "c": 10.614, "beta": 117.26}, "sites": [["In", "4i", 0.1568, 0, 0.3894], ["As", "4i", 0.441, 0, 0.2337], ["Se", "4i", 0.1451, 0, 0.9233], ["Se", "4i", 0.3182, 0, 0.4097], ["Se", "4i", 0.4313, 0, 0.8148]], "relaxed_in": "r²SCAN+rVV10", "starting_structure": "a calculated one from the Alexandria database"}, "ground_state": {"method": "r²SCAN+rVV10", "program": "our DFT code", "energy_above_hull_meV_per_atom": 102, "magnetic_order": "none"}, "notes_on_the_results": {"notes": ["Those differ slightly, which adds to the error of any difference between the runs, and can by itself fail a check.", "VASP then ran DD-RSH-CAM on three of the defect's structures and on the perfect cell, with the atoms held. Those are the states that were stable in r²SCAN or might become so, and the hybrid hasn't tested any other charge. The valence-band top is the perfect cell's highest level, moved by r²SCAN's step from its k-point to the true top, and the gap of 1.2 eV is DD-RSH-CAM's by our DFT code. DD-RSH-CAM's share of exact exchange falls from 100% at short range to 14% at long range, which is the inverse of the crystal's electronic permittivity, and is half way between at 0.4 Å.", "As the Fermi level rises through the gap, the defect's charge goes from 0 to −1. (0/−1) lies 0.38 eV above the valence-band top and 0.83 eV below the conduction-band bottom. No positive state was found to be stable in the gap (but no starting structure put a second hole into the first one's distortion).", "Counting from the valence-band top, the study from r²SCAN+rVV10's energies, in HSE06's gap of 0.9 eV, has (0/−1) at 0.30 eV. That puts (0/−1) 0.58 eV below HSE06's conduction-band bottom. That study's energy at a charge of 0 isn't plain r²SCAN's, whose self-interaction tends to spread a carrier. The trapped hole's energy is taken from its orbital, as calculated in the same structure without that carrier.", "At a charge of −1, it has 5 Se at 2.65 to 2.70 Å, where In had 5 Se at 2.64 to 2.71 Å. At a charge of 0, with one unpaired electron and 72% of the atoms' spin on two Se, it has 5 Se at 2.61 to 2.73 Å, where In had 5 Se at 2.64 to 2.71 Å.", "The remaining notes are on the crystal's structure and ground state.", "In r²SCAN+rVV10, a gap as narrow as this crystal's is often half the real one, or less."]}, "run_times": {"this_property": ["Our DFT code, r²SCAN DFPT permittivity and Born charges with their ground state (10 atoms, 144 k-points, further k-points of its own for the field's response): 2.6 min on 16 vCPUs (Intel Xeon).", "Our DFT code, RPA@r²SCAN dielectric matrix at one q-point with its ground state (10 atoms, 3 k-points, 1,224 empty bands, 150 eV screening cutoff): 41 s on 16 vCPUs (Intel Xeon).", "Our DFT code, DD-RSH-CAM single point (10 atoms, 81 k-points): 4.4 min on 16 vCPUs (Intel Xeon).", "Our DFT code, DD-RSH-CAM's screened stand-in single point with band energies (10 atoms, 81 k-points, bands at 8 k-points): 3.6 min on 16 vCPUs (AMD EPYC).", "Our DFT code, r²SCAN single point, 2 runs (10 atoms): 11 s (36 k-points) and 21 s (144 k-points) on 4 vCPUs (AMD EPYC).", "Our DFT code, r²SCAN single point with band energies, 2 runs (10 atoms, 81 k-points): 9 s (bands at 52 k-points) and 15 s (bands at 132 k-points) on 16 vCPUs (AMD EPYC).", "Our DFT code, r²SCAN single point with band energies, 3 runs (10 atoms, 81 k-points, bands at 10 k-points): 13 to 17 s each on 4 vCPUs (AMD EPYC), summing to 44 s.", "Our DFT code, HSE06 single point with band energies (10 atoms, 81 k-points, bands at 8 k-points): 4.2 min on 16 vCPUs (AMD EPYC).", "Our DFT code, r²SCAN single point with band energies (10 atoms, 81 k-points, bands at 4 k-points): 19 s on 4 vCPUs (Intel Xeon).", "Our DFT code, r²SCAN DFPT permittivity and Born charges with their ground state (10 atoms, 36 k-points): 2.7 min on 16 vCPUs (AMD EPYC).", "Our DFT code, r²SCAN DFPT Γ-point phonons with their ground state (10 atoms, 36 k-points): 16 min on 16 vCPUs (Intel Xeon).", "pydefect, finite-size charge corrections, 18 runs: 2 to 4 s each on 4 vCPUs (AMD EPYC), summing to 57 s.", "Its runs, timed or not, include those on the perfect crystal, and the semilocal search for the defect's structures."]}}